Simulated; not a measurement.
{"formula": "Ca8MgN4", "space_group": "I4/m", "property": "magnetic moments under pressure", "method": {"name": "r²SCAN, from cells of slightly less and more volume with the shape and atoms relaxed, at 0 K", "program": "dft", "known_error": "In our tests of r²SCAN on three strongly magnetic metals, the net moment's fall with pressure was within 12% of the measured one in two of them, but three times too small in YFe₂, and in 29 crystals whose d ln m/d ln V was 1 or more, another meta-GGA found no magnetic order in half, and typically differed by a factor of two in the rest."}, "caution": "The crystal's structure or ground state is in some doubt; see the notes after the results.", "structure": {"cell": {"a": 12.674, "c": 3.598}, "sites": [["Ca", "8h", 0.0417, 0.3341, 0], ["Ca", "8h", 0.2995, 0.3447, 0], ["Mg", "2a", 0, 0, 0], ["N", "8h", 0.1547, 0.6676, 0]], "relaxed_in": "r²SCAN", "starting_structure": "a calculated one from the Alexandria database"}, "values": {"log_moment_slope_with_log_volume": 1.25, "hydrostatic_bulk_modulus_GPa": 48.9}, "ground_state": {"method": "r²SCAN", "program": "dft", "energy_above_hull_meV_per_atom": 56, "magnetic_order": "ferromagnetic", "kind_of_order_is_decided_in_this_method": false}, "notes_on_the_results": {"notes": ["With 2% less and more volume (steps of 0.02 in ln V), and the shape and atoms relaxed, in the same magnetic order, the pressure changes by +1.02 and −0.94 GPa, which is a bulk modulus of 48.9 GPa. Each 1% of volume changes a by 0.38% and c by 0.25%.", "The integral of the spin density's size, which is 0.06 μB per atom, changes by −2.48% when squeezed and by +2.53% when stretched, so d ln m/d ln V is 1.25. The net moment changes by −0.019 and +0.019 μB per formula unit.", "The remaining notes are on the crystal's structure and ground state.", "The magnetic order is undecided, since no order with opposed spins was tried. DFT often gives a metal weak moments that the real one lacks, so this one's may not be real."]}, "run_times": {"this_property": ["r²SCAN relaxation in a fixed cell, 5 runs (13 atoms, 324 k-points, spin-polarised): from 14 s (1 step) to 70 s (3 steps) on 16 vCPUs, summing to 3.3 min."]}}